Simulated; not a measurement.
{"formula": "Tl2CaPbBr6", "space_group": "P2_1/c", "property": "relaxed structure and formation energy", "method": {"name": "r²SCAN+rVV10", "program": "dft"}, "notes": ["A learned potential took the relaxation's first steps, and DFT finished it. No distortion of lower symmetry was looked for, except any that an order of spins or orbitals brings, so the crystal may be unstable against one.", "The values with spin–orbit coupling rest on a further run, with no atom moved. All the others leave it out. In our tests on four compounds of Pb, formation energies lay 0.12 eV per atom below measured enthalpies on average without the coupling, and 0.03 below with it.", "The hull is built from a list of measured and predicted phases of these elements, in the same method. Most of those were relaxed by a learned potential and then loosely by DFT, which in a few left the potential's cell as it was.", "Without spin–orbit coupling, which lowers free atoms of Tl, Pb, Bi and Po, the cohesive energy is too high.", "A label such as Br1 counts that element's sites, in the structure's order.", "The formation energy is relative to hcp Tl, fcc Ca, fcc Pb and solid Br₂.", "Our list of phases has no other structure of this formula, so none was compared.", "Without spin–orbit coupling, the gap in r²SCAN+rVV10 of a halide of Tl or Pb is typically about 10% too narrow.", "With spin–orbit coupling a gap in r²SCAN+rVV10 is usually too narrow, so it needn't be nearer the real one than the gap without."], "values": {"formation_energy_eV_per_atom": -1.383, "energy_above_hull_meV_per_atom": 26, "cohesive_energy_eV_per_atom": 3.27, "band_gap_eV": 3.74, "gap_is_direct": false, "least_direct_gap_eV": 3.77, "density_g_per_cm3": 5.62, "volume_Å3_per_atom": 33.53, "magnetic_order": "none", "formation_energy_with_spin_orbit_eV_per_atom": -1.318, "band_gap_with_spin_orbit_eV": 3.1, "least_direct_gap_with_spin_orbit_eV": 3.13, "dimensions_of_bonding": 3, "is_polar": false, "nearest_neighbours_Å": {"Ca–Br": 2.87, "Pb–Br": 3.0, "Tl–Br": 3.23}, "neighbours": {"Tl": "8 Br at 3.23 to 3.82 Å [1 more Br at 4.42 Å]", "Ca": "6 Br (2 at 2.87, 2 at 2.88 and 2 at 2.89 Å) [CaBr₆ octahedron, angles 86 to 94°]", "Pb": "6 Br (2 at 3.00, 2 at 3.01 and 2 at 3.02 Å) [PbBr₆ octahedron, angles 86 to 94°]", "Br1": "1 Ca at 2.87 Å, 1 Pb at 3.00 Å and 2 Tl at 3.23 and 3.30 Å", "Br2": "1 Ca at 2.89 Å, 1 Pb at 3.01 Å and 3 Tl (1 at 3.31, 1 at 3.51 and 1 at 3.82 Å)", "Br3": "1 Ca at 2.88 Å, 1 Pb at 3.02 Å and 3 Tl (1 at 3.28, 1 at 3.52 and 1 at 3.76 Å)"}, "lowest_mixture_of_other_formulas": [{"formula": "TlCaBr3", "space_group": "Cmcm", "share_of_atoms": 0.5, "formation_energy_eV_per_atom": -1.785, "structure_is_from": "the Materials Project"}, {"formula": "TlPb2Br5", "space_group": "P2_1/c", "share_of_atoms": 0.32, "formation_energy_eV_per_atom": -1.051, "structure_is_from": "the Materials Project"}, {"formula": "Tl3PbBr5", "space_group": "P2_12_12_1", "share_of_atoms": 0.18, "formation_energy_eV_per_atom": -1.0, "structure_is_from": "the Materials Project"}], "energy_above_that_mixture_meV_per_atom": 26}, "structure": {"cell": {"a": 7.329, "b": 8.272, "c": 13.196, "beta": 123.05}, "sites": [["Tl", "4e", 0.2946, 0.0988, 0.7508], ["Ca", "2a", 0, 0, 0], ["Pb", "2d", 0.5, 0, 0.5], ["Br", "4e", 0.1162, 0.0326, 0.2446], ["Br", "4e", 0.2176, 0.6909, 0.0579], ["Br", "4e", 0.3826, 0.1768, 0.0549]], "relaxed_in": "r²SCAN+rVV10", "before_relaxation": {"source": "a calculated one from the Alexandria database", "space_group": "P2_1/c", "cell": {"a": 7.751, "b": 8.27, "c": 13.645, "beta": 124.38}, "sites": [["Tl", "4e", 0.2818, 0.0811, 0.7516], ["Ca", "2a", 0, 0, 0], ["Pb", "2d", 0.5, 0, 0.5], ["Br", "4e", 0.1239, 0.0343, 0.244], ["Br", "4e", 0.2404, 0.7006, 0.0595], ["Br", "4e", 0.3635, 0.1881, 0.0571]]}}, "notes_on_the_results": {"notes": ["Through its 8 Br, Tl shares faces with 1 Ca and 1 Pb, edges with 4 Tl, 2 Ca and 2 Pb, and corners with 6 Tl, 1 Ca and 1 Pb. Through its 6 Br, Ca shares faces with 2 Tl, edges with 4 Tl, and corners with 2 Tl and 6 Pb. Through its 6 Br, Pb shares faces with 2 Tl, edges with 4 Tl, and corners with 2 Tl and 6 Ca.", "No moments survive from a start with parallel spins.", "The band gap is indirect, from the zone-boundary point k = (0, 0.5, 0.5) to the zone-boundary point k = (0.5, 0, 0). The least direct gap lies at the zone-boundary point k = (0.5, 0, 0). Here k is in the reciprocal axes of the conventional cell."], "on_the_method": {"known_error": "On compounds with a large volume per atom in our tests, it missed measured formation enthalpies by 0.06 eV per atom and volumes by 1.7% on average. Its competing phases and elements may have used any of our builds. Put on one zero, their energies agreed within 0.13 meV per atom in nine of ten, but about one magnetic run in fifty ended in another state."}}, "run_times": {"relaxation_and_ground_state": ["The learned potential PET-MAD, first guess at the structure, which DFT may not use (20 atoms): 10 s on 4 vCPUs (AMD EPYC).", "r²SCAN+rVV10 single point (20 atoms, 18 k-points, spin-polarised): 11 s on 16 vCPUs (Intel Xeon).", "r²SCAN+rVV10 single point (20 atoms, 12 k-points): 14 s on 4 vCPUs (Intel Xeon).", "r²SCAN+rVV10 relaxation, 2 runs (20 atoms): 14 s (18 k-points, 6 steps) and 14 s (60 k-points, 2 steps) on 16 vCPUs (Intel Xeon).", "r²SCAN+rVV10 single point with band energies, 2 runs (20 atoms, 18 k-points): 21 s (bands at 70 k-points) and 32 s (bands at 45 k-points) on 16 vCPUs (Intel Xeon).", "r²SCAN+rVV10+SOC single point with band energies, 2 runs (20 atoms, 12 k-points): 13 s (with a search for the band edges over many further k-points) and 40 s (bands at 13 k-points) on 16 vCPUs.", "Together these used 40 vCPU-minutes."]}}